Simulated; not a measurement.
{"film": "amorphous In–Ga–Zn oxide (In:Ga:Zn = 1:2:1)", "defect": "one H in an oxygen vacancy", "method": "Plane-wave PAW DFT in VASP 6.6.1, with the potentials In_d, Ga_d_GW, Zn, O and H, at 450 eV, in a periodic amorphous cell of about 72 metal atoms, made self-consistent at the one k-point (¼, ¼, ¼). Each run begins with a rough one in PBEsol, which in a charged cell gives a BRMIX warning, as it starts from neutral atoms. Every run is a single point at a structure that r²SCAN relaxed in our DFT code, in a cell that a learned potential had quenched. A defect's structure is a minimum from a search about one site. It needn't be the lowest there, nor its charge the stable one. The cell has one defect for about 100 O, and a uniform background cancels any charge. Its O are matched to the perfect film's by the least movement, which also names any vacant site, and a distance from the defect is from the nearest of that site and its H. r²SCAN and LAK are meta-GGAs, and HSE06 is a screened hybrid. A quadrupole coupling, as NMR sees it, is C_Q = eQV_zz/h, where V_zz is the largest principal value in size of the electric field gradient at the nucleus, with the atoms at rest and no spin. η is that tensor's asymmetry, from 0 to 1, and near 1 the sign of C_Q means little. Q is 2.85783 for ²H, −25.58 for ¹⁷O, 772 for ¹¹⁵In, 107 for ⁷¹Ga and 122 for ⁶⁷Zn, in mb (Pyykkö, Mol. Phys. 116, 1328, 2018), the last good to 8%. The cores are frozen, so their polarisation is left out. The atoms described are any H, any hydroxyl's O, the nearest metal to any H on metal and, where electrons are trapped, the nearby metal or pair of metals whose spheres gain most s electrons in r²SCAN. Beside an H, those must also match the metals that hold the electrons in our DFT code. If that leaves no O or no metal, the most changed one is added, which is that within 4 Å whose 1s level the defect moves most, up or down. In, Ga and Zn count as bonded to O within 2.65, 2.35 and 2.5 Å, and to H within 2.45, 2.2 and 2.25, and H to O within 1.3.", "film's_making": "The film is modelled by 8 cubic, periodic and stoichiometric cells of 171 atoms, with no surface and no hydrogen of their own. A learned potential cooled each from a melt, at 10 K/ps from 1,900 to 700 K, at no pressure. r²SCAN relaxed the cells to zero pressure, though a cube keeps a shear stress of about 1 GPa, and aged them: it put a vacancy (neutral, and +2) or a proton at each O, or a hydride beside each metal atom, relaxed, undid that and relaxed again, and kept any form that was over 0.04 eV lower with no O–O or metal–metal bond. A wider search can still find lower ones. A sputtered or ALD film isn't made so, and its structure may differ.", "known_errors": "Against PySCF's r²SCAN with all electrons in 11 small molecules, the gradients at In, Ga and Zn were on average 10 to 12% too small with the usual potentials, and 2 to 4% with semicore ones, which free the next s and p shells. With either they were about 4% too small at O, and 3% too large at H. In four cells of amorphous InGaZnO₄, semicore potentials raised In's by 10%, Ga's by 9% and Zn's by 4%. No value here is corrected for that. In five defects' cells with the usual potentials, a cutoff of 600 eV or four k-points moved an element's in r²SCAN by under 1% on average. No larger cell was tried, and no second code has repeated a film.", "lab_check": "Against seven measured couplings of Zn, Ga and O in crystalline oxides and hydroxides, r²SCAN's median miss was 20%, which misses our bar of 15%, LAK's 20% and HSE06's 18%. r²SCAN's were 20 to 26% too small at three Ga, 43% at the one Zn, and up to 17% too large at three O. With semicore potentials, which we tried afterwards, its median miss was 18%. We found none at In or H, or in a film.", "series": "Quadrupole couplings: single H atoms in oxygen vacancies in amorphous In–Ga–Zn oxide (In:Ga:Zn = 1:2:1)", "cell": {"name": "cell 6, site 161, from a later search", "atoms_with_no_defect": "In18 Ga36 Zn18 O99", "side_Å": 13.02, "film's_density_g/cm³": 5.66}, "charge": "−1", "hydrogen_is": "H on metal", "metals_about_the_vacant_site_in_the_perfect_film": "InGaZn", "atoms_within_4_Å_of_the_defect_or_described_below,_by_their_numbers_in_this_cell,_xyz_in_Å": "the vacant site: -0.95 -0.08 -0.27; H 170: 0.00 0.00 0.00; Zn 59: -1.32 -0.76 1.21; In 15: 1.64 -0.24 -0.59; Ga 32: -2.77 0.19 -0.53; O 92: 2.12 -0.23 1.61; O 79: -1.10 0.78 2.41; O 80: 1.33 1.26 -2.14; O 72: 1.10 -2.03 -1.65; O 142: -0.07 -2.12 1.99; O 78: -2.87 2.18 0.03; Ga 18: -1.62 2.25 1.50; O 102: -3.39 -0.04 -2.43; O 96: -1.52 2.24 -2.48; Ga 40: 1.76 -1.91 2.16; Ga 37: -0.15 1.30 -3.27; O 143: -0.48 3.36 0.53; O 85: -2.97 -1.53 2.20; Ga 20: 0.02 -2.10 -3.12; O 161: -1.75 -2.52 -2.83; O 94: -0.40 -0.43 -3.87; Ga 47: 2.05 1.20 2.81; O 74: -4.64 0.13 -0.03; O 121: 3.77 -0.02 -0.58; O 105: 1.03 2.72 2.66", "about_this_form": ["In r²SCAN this form's highest filled level lies over the conduction edge or within 0.3 eV of it, so in a larger cell the band may take its electrons.", "Its H is bonded as at charge +1, and metals nearby trap the two further electrons. Except in Ga-rich films with no In, such forms nearly always lie over their site's form at +1 in HSE06, even with the Fermi level at the conduction edge."], "nuclei": [{"nucleus": "²H of atom 170", "is": "an H on metal", "neighbours_(and_how_many_O_each_metal_has)": "In at 1.76 Å (4 O), Zn at 1.94 Å (3 O); nearest O at 2.67 and 2.76 Å", "C_Q_MHz": {"r²SCAN": 0.061, "LAK": 0.064, "HSE06": 0.063}, "η": {"r²SCAN": 0.17, "LAK": 0.18, "HSE06": 0.18}}, {"nucleus": "¹⁷O of atom 92", "is": "the most changed O within 4 Å", "neighbours_(and_how_many_O_each_metal_has)": "Ga at 1.81 Å (4 O), Ga at 1.86 Å (4 O), In at 2.25 Å (4 O)", "from_the_defect_Å": 2.67, "in_the_perfect_film": "Ga at 1.85 Å (4 O), Ga at 1.90 Å (4 O), In at 2.10 Å (5 O)", "moved_from_there_Å": 0.44, "in_the_perfect_film_in_r²SCAN": {"C_Q_MHz": 6.94, "η": 0.06}, "C_Q_MHz": {"r²SCAN": 5.61, "LAK": 5.27, "HSE06": 5.83}, "η": {"r²SCAN": 0.6, "LAK": 0.62, "HSE06": 0.59}}, {"nucleus": "¹¹⁵In of atom 15", "is": "the nearest metal to an H on metal", "neighbours": "O at 2.14, 2.15, 2.19 and 2.25 Å; H at 1.76 Å; nearest metal Ga at 3.22 Å", "from_the_defect_Å": 1.76, "in_the_perfect_film": "O at 2.07, 2.08, 2.10, 2.27 and 2.39 Å; nearest metal Ga at 3.23 Å", "moved_from_there_Å": 0.35, "in_the_perfect_film_in_r²SCAN": {"C_Q_MHz": 185, "η": 0.68}, "C_Q_MHz": {"r²SCAN": -328, "LAK": -328, "HSE06": -347}, "η": {"r²SCAN": 0.49, "LAK": 0.48, "HSE06": 0.48}}, {"nucleus": "⁷¹Ga of atom 32", "is": "a metal with a share of the trapped electrons", "neighbours": "O at 1.94, 2.01 and 2.07 Å; nearest metal Zn at 2.46 Å", "from_the_defect_Å": 1.85, "in_the_perfect_film": "O at 1.85, 1.92, 1.94, 2.05 and 2.14 Å; nearest metal Zn at 2.89 Å", "moved_from_there_Å": 0.69, "s_electrons_gained_in_r²SCAN": 0.24, "in_the_perfect_film_in_r²SCAN": {"C_Q_MHz": 17.0, "η": 0.46}, "C_Q_MHz": {"r²SCAN": -29.4, "LAK": -30.6, "HSE06": -30.8}, "η": {"r²SCAN": 0.4, "LAK": 0.39, "HSE06": 0.39}}], "other_atoms_within_4_Å": {"columns": "the atom (and its neighbours), its distance from the defect in Å, C_Q in MHz in the perfect film in r²SCAN, the same here in r²SCAN, LAK and HSE06, and η here in r²SCAN", "rows": ["Zn 59 (3 O and 1 H, was 4 O) 1.67 13.2 -10.3 -10.9 -11.5 0.36", "O 79 (GaZn2) 2.76 5.15 5.42 5.11 5.57 0.58", "O 80 (InGa2) 2.82 5.91 5.31 4.89 5.57 0.51", "O 72 (InGaZn) 2.84 6.19 5.78 5.38 5.99 0.26", "O 142 (Ga2Zn) 2.90 4.85 5.33 4.88 5.60 0.04", "O 78 (In2Ga2) 2.98 2.52 2.17 2.04 -2.20 0.93", "Ga 18 (4 O) 3.00 -21.5 -19.0 -19.0 -20.0 0.79", "O 102 (InGaZn2) 3.25 2.86 3.10 2.95 3.23 0.29", "O 96 (InGaZn, was InGa2Zn) 3.26 -2.41 4.93 4.64 5.15 0.78", "Ga 40 (4 O) 3.38 -9.7 11.6 11.6 12.2 0.70", "Ga 37 (4 O) 3.40 12.1 8.6 8.6 8.7 0.86", "O 143 (InGa2) 3.44 4.73 5.09 4.64 5.34 0.14", "O 85 (Ga2Zn) 3.50 5.08 5.11 4.79 5.26 0.56", "Ga 20 (4 O) 3.62 10.5 -11.4 11.3 -11.9 1.00", "O 161 (InGa2) 3.63 5.34 5.27 4.95 5.45 0.62", "O 94 (InGa2) 3.66 -3.80 -3.57 -3.32 -3.75 0.80", "Ga 47 (4 O) 3.68 13.7 15.9 15.9 16.5 0.26", "O 74 (In2GaZn) 3.71 4.37 3.92 3.63 4.17 0.36", "O 121 (InGa2) 3.82 5.38 5.73 5.40 5.95 0.21", "O 105 (InGa2) 3.94 5.20 5.44 5.19 5.59 0.48"]}, "run_times": ["r²SCAN ground state, with core levels and field gradients, in VASP, 2 runs (171 atoms): 646 to 1,251 s each on 16 vCPUs (AMD EPYC, Intel Xeon).", "LAK ground state, with core levels and field gradients, in VASP (171 atoms): 721 s on 16 vCPUs (Intel Xeon).", "HSE06 ground state, with core levels and field gradients, in VASP (171 atoms): 3,375 s on 16 vCPUs (Intel Xeon)."]}